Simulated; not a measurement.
{"formula": "CuCNH2S2", "space_group": "P2_12_12_1", "property": "band gap under pressure", "method": {"name": "r²SCAN, from cells of slightly less and more volume with the shape and atoms relaxed, at 0 K", "program": "dft", "known_error": "In our tests of r²SCAN on nine mostly stiff crystals without moments, the gap's dE/d ln V was on average 1.0 eV from the measured one and its dE/dP 7 meV per GPa, though a soft crystal's error per GPa can be many times that."}, "notes": ["The remaining notes are on the crystal's structure and ground state.", "r²SCAN puts Cu's and Ag's filled d levels too high, so such a compound's gap is typically 0.6 to 1.1 eV too narrow, and can close."], "caution": "Some of these results are doubtful; see the notes after them.", "structure": {"cell": {"a": 5.922, "b": 6.651, "c": 9.5}, "sites": [["Cu", "4a", 0.0876, 0.2397, 0.1295], ["C", "4a", 0.0841, 0.0665, 0.7953], ["N", "4a", 0.0013, 0.0905, 0.6674], ["H", "4a", 0.0951, 0.0618, 0.5801], ["H", "4a", 0.1578, 0.6436, 0.846], ["S", "4a", 0.0889, 0.6066, 0.5619], ["S", "4a", 0.14, 0.0183, 0.3152]], "relaxed_in": "r²SCAN", "starting_structure": "a calculated one from the Materials Project"}, "values": {"gap_slope_with_pressure_meV_per_GPa": -27.7, "gap_slope_with_log_volume_eV": 0.81, "least_direct_gap_slope_with_log_volume_eV": 0.72, "hydrostatic_bulk_modulus_GPa": 29.1}, "ground_state": {"method": "r²SCAN", "program": "dft", "energy_above_hull_meV_per_atom": 93, "band_gap_eV": 1.8, "magnetic_order": "none"}, "notes_on_the_results": {"notes": ["With 2% less and more volume (steps of 0.02 in ln V), and the shape and atoms relaxed, the pressure changes by +0.61 and −0.55 GPa, which is a bulk modulus of 29.1 GPa. Each 1% of volume changes a by 0.15%, b by 0.59% and c by 0.26%.", "The r²SCAN gap changes by −15 meV when squeezed and by +17 meV when stretched, so dE/d ln V is 0.81 eV and dE/dP is −27.7 meV per GPa.", "The least direct gap changes by −14 meV when squeezed and by +15 meV when stretched, so its dE/d ln V is 0.72 eV and its dE/dP is −24.9 meV per GPa.", "A slope of under 1 eV in the volume is within the method's error, so even its sign is unsure."]}, "run_times": {"this_property": ["r²SCAN relaxation in a fixed cell, 6 runs (28 atoms, 96 k-points): from 18 s (2 steps) to 45 s (7 steps) on 16 vCPUs (AMD EPYC), summing to 3.5 min.", "r²SCAN single point with band energies, 3 runs (28 atoms, 24 k-points, bands at 77 k-points): 18 to 20 s each on 16 vCPUs (AMD EPYC), summing to 56 s.", "Together these used 71 vCPU-minutes."]}}